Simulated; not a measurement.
{"formula": "Y4Sc", "space_group": "I4/mmm", "property": "relaxed structure and formation energy", "method": {"name": "r²SCAN", "program": "dft", "known_error": "On alloys and other crystals with few anions or none in our tests, it missed measured formation enthalpies by 0.05 eV per atom and volumes by 1.5% on average. Its competing phases and elements may have used any of our builds. Put on one zero, their energies agreed within 0.13 meV per atom in nine of ten, but about one magnetic run in fifty ended in another state."}, "notes": ["A learned potential took the relaxation's first steps, and DFT finished it. No distortion of lower symmetry was looked for, except any that an order of spins or orbitals brings, so the crystal may be unstable against one.", "The hull is built from a list of measured and predicted phases of these elements, in the same method. Most of those were relaxed by a learned potential and then loosely by DFT, which in a few left the potential's cell as it was.", "In our tests the cohesive energies of 22 transition metals missed by 0.4 eV per atom on average, and a compound carries its elements' errors in proportion.", "The states at the Fermi level are averaged over about 0.1 eV.", "A label such as Y1 counts that element's sites, in the structure's order.", "The formation energy is relative to hcp Y (ferromagnetic in r²SCAN, unlike the real metal; the moments lower that metal by about 40 meV per Y atom) and hcp Sc (ferromagnetic in r²SCAN, unlike the real metal; the moments lower that metal by about 40 meV per Sc atom).", "Our list of phases has no other structure of this formula, so none was compared.", "r²SCAN can give a metal moments that are too large, or that the real one lacks, and can choose the wrong order."], "values": {"formation_energy_eV_per_atom": 0.068, "energy_above_hull_meV_per_atom": 68, "cohesive_energy_eV_per_atom": 4.03, "band_gap_eV": 0.0, "states_at_fermi_level_per_eV_per_atom": 0.98, "unenhanced_sommerfeld_coefficient_mJ_per_K2_per_mol_of_atoms": 2.32, "density_g_per_cm3": 4.2, "volume_Å3_per_atom": 31.65, "magnetic_order": "ferromagnetic", "kind_of_order_is_decided_in_this_method": true, "net_moment_μB_per_formula_unit": 0.6, "dimensions_of_bonding": 3, "is_polar": false, "nearest_neighbours_Å": {"Y–Sc": 3.43, "Y–Y": 3.53}, "neighbours": {"Y1": "12 Y (4 at 3.53, 4 at 3.55 and 4 at 3.68 Å) [cuboctahedron]", "Y2": "4 Sc at 3.43 Å and 8 Y (4 at 3.53 and 4 at 3.68 Å) [cuboctahedron]", "Sc": "8 Y at 3.43 Å and 4 Sc at 3.68 Å [cuboctahedron]"}, "lowest_mixture_of_other_formulas": [{"formula": "Y", "share_of_atoms": 0.8}, {"formula": "Sc", "share_of_atoms": 0.2}], "energy_above_that_mixture_meV_per_atom": 68}, "structure": {"cell": {"a": 3.682, "c": 23.338}, "sites": [["Y", "4e", 0, 0, 0.1983], ["Y", "4e", 0, 0, 0.4041], ["Sc", "2a", 0, 0, 0]], "relaxed_in": "r²SCAN", "before_relaxation": {"source": "a calculated one from the Alexandria database", "space_group": "I4/mmm", "cell": {"a": 3.529, "c": 24.61}, "sites": [["Y", "4e", 0, 0, 0.1984], ["Y", "4e", 0, 0, 0.406], ["Sc", "2a", 0, 0, 0]]}}, "run_times": {"relaxation_and_ground_state": ["The learned potential PET-MAD, first guess at the structure, which DFT may not use (5 atoms): 14 s on 4 vCPUs (AMD EPYC).", "r²SCAN single point, 8 runs: from 9 s (5 atoms, 288 k-points, light settings) to 32 s (10 atoms, 144 k-points, spin-polarised, light settings) on 4 vCPUs (AMD EPYC), summing to 2.5 min.", "r²SCAN single point, 4 runs (spin-polarised): from 13 s (10 atoms, 288 k-points) to 45 s (20 atoms, 196 k-points) on 16 vCPUs (AMD EPYC), summing to 1.8 min.", "r²SCAN relaxation, 4 runs (spin-polarised): from 13 s (5 atoms, 256 k-points, 6 steps) to 48 s (20 atoms, 98 k-points, 6 steps) on 16 vCPUs (AMD EPYC), summing to 1.8 min.", "r²SCAN single point (10 atoms, 144 k-points, spin-polarised, light settings): 65 s on 4 vCPUs (AMD EPYC).", "r²SCAN single point with band energies (5 atoms, 675 k-points, bands at 152 k-points, spin-polarised): 15 s on 16 vCPUs (AMD EPYC).", "Together these used 76 vCPU-minutes."]}}